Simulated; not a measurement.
{"formula": "K3RuBr6", "space_group": "P2_1/c", "property": "altermagnetism and spin splitting", "method": {"name": "r²SCAN+rVV10", "program": "dft", "known_error": "Its classing of a given order agreed with a second analysis for all 137 antiferromagnets in our tests, so it is as sure as the calculated order and structure."}, "notes": ["These values belong to the calculated collinear order, which may well not be the real one, and another order would have others.", "In the calculated order, spins are opposed in all of the Ru–Ru pairs at 7.21 Å and in none at 7.60 Å. The real crystal's pattern can be another.", "The remaining notes are on the crystal's structure and ground state.", "Without a U, the gap in r²SCAN+rVV10 of a compound with moments on an open d shell can be several times too narrow.", "r²SCAN+rVV10 can choose the wrong magnetic order, or give one to a crystal that really has none."], "caution": "The crystal's structure or ground state is in some doubt; see the notes after the results.", "structure": {"cell": {"a": 7.21, "b": 8.007, "c": 12.924, "beta": 122.9}, "sites": [["K", "2a", 0, 0, 0], ["K", "4e", 0.2971, 0.0953, 0.7593], ["Ru", "2d", 0.5, 0, 0.5], ["Br", "4e", 0.1745, 0.0227, 0.2807], ["Br", "4e", 0.2607, 0.6573, 0.0547], ["Br", "4e", 0.4051, 0.2222, 0.0536]], "relaxed_in": "r²SCAN+rVV10", "starting_structure": "a calculated one from the Alexandria database"}, "values": {"is_altermagnet": false, "largest_spin_moment_within_a_sphere_μB": 0.79, "best_other_order_less_best_altermagnet_meV_per_magnetic_atom": -1.0}, "ground_state": {"method": "r²SCAN+rVV10", "program": "dft", "energy_above_hull_meV_per_atom": 35, "magnetic_order": "antiferromagnetic", "kind_of_order_is_decided_in_this_method": false}, "notes_on_the_results": {"notes": ["It isn't an altermagnet, since a translation takes one spin's atoms to the other's, which makes the two spins' bands the same at every k-point. Of the orders that were searched, the best altermagnet lies 1 meV per Ru higher. That compares the best order of each sort on the structure and k-points of the search's rougher runs, and so leaves out what each gains by relaxing.", "The remaining notes are on the crystal's structure and ground state.", "The magnetic order is undecided, since the lowest states are too close to rank with confidence. The spins lie 7.2 Å or more apart and hardly couple, so they would be paramagnetic at all but the lowest temperatures.", "The gap depends on the order: in r²SCAN+rVV10 and on the same k-points, another state, with a net moment of 1.0 μB per formula unit, has a gap that is 0.09 eV narrower.", "The ground state leaves out spin–orbit coupling, which is strong on Ru, and can change or remove the moments, and with them the order and any gap."]}}